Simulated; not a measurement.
{"formula": "LaScPt2Ga2", "space_group": "P-3m1", "property": "optical response and colour of a metal", "method": {"name": "r²SCAN", "program": "dft", "known_error": "In our tests on 21 metals, its reflectance near 633 nm missed the measured one by 4 percentage points in the median, but by 19 to 28 in copper, TiN and AuAl₂, and in an earlier test by 38 in VN."}, "notes": ["The spectrum is that of independent particles, without local fields or spin–orbit coupling. The free electrons' damping isn't calculated, but taken as 0.1 eV. The transitions between bands are smeared by 0.1 eV, and their lifetimes, which would smooth peaks and dips, are left out.", "A reflectance is a flat surface's at normal incidence, and the colour is that of its mirror reflection in daylight. They and ε are means over polarisations. The film is free-standing and has that mean ε, and the sunlight is AM1.5G. The sphere is far smaller than the wavelength, and a value for a range is a mean over photon energy. The dip is the lowest clear local minimum from 390 to 750 nm, and its place is only rough.", "r²SCAN misplaces the f levels of La, so the transitions from or to them are unreliable.", "The lowest plasmon is taken as the first energy at which ε₁ rises through zero with an ε₂ under 2, or under 5 if that zero is sharp. The strongest peak of energy loss can lie far higher. Over 8 eV ε₁ often grazes zero, so the plasmon can be many eV wide, and another zero could have counted. Its energy hasn't been tested against measurement."], "structure": {"cell": {"a": 4.427, "c": 7.053}, "sites": [["La", "1a", 0, 0, 0], ["Sc", "1b", 0, 0, 0.5], ["Pt", "2d", "1/3", "2/3", 0.2982], ["Ga", "2d", "1/3", "2/3", 0.6969]], "relaxed_in": "r²SCAN", "starting_structure": "a calculated one from the Alexandria database"}, "values": {"unscreened_plasma_energy_of_free_electrons_eV": 4.21, "least_unscreened_plasma_energy_over_polarisations_eV": 3.96, "polarisation_of_plasmon_and_onset": "none, as they are those of the mean ε", "lowest_plasmon_eV": 13.48, "interband_onset_eV": null, "reflectance_percent": {"450 nm": 43, "550 nm": 38, "633 nm": 52, "650 nm": 53}, "permittivity_at_633_nm": {"ε1": -2.7, "ε2": 11}, "dip_in_reflectance": {"wavelength_nm": 530, "reflectance_percent": 38}, "interband_ε2": {"0.5 eV": 62, "0.75 eV": 40, "1 eV": 26, "1.25 eV": 20, "1.5 eV": 17, "2 eV": 9.8, "3 eV": 13, "5 eV": 8.5}, "plasmonic_quality_−ε1/ε2_at_633_nm": 0.25, "colour_CIELAB": {"L*": 70, "a*": 9, "b*": -1, "C*": 9}, "sunlight_absorbed_by_an_opaque_piece_percent": 45, "daylight_through_a_10_nm_film_percent": 41, "width_of_hyperbolic_range_eV": 0.0, "absorption_of_a_small_sphere_in_water_um2_per_um3": {"400 to 700 nm": 19, "700 to 1350 nm": 7.0}, "mean_interband_ε2_from_800_to_2500_nm": 31}, "ground_state": {"method": "r²SCAN", "program": "dft", "energy_above_hull_meV_per_atom": 0, "magnetic_order": "none"}, "notes_on_the_results": {"notes": ["The free electrons' plasma energy is 4.21 eV (4.3 across c and 4.0 along c). The mean ε₁ first rises through zero at 2.10 eV, but with an ε₂ of 9.3 that is too damped to count as a plasmon. The lowest zero that is sharp, or has little loss, is the plasmon at 13.48 eV.", "Up to 8 eV, the mean ε₂ of the transitions between bands has a local peak of 13 at 2.9 eV. It is already over 1 at 0.3 eV, the lowest energy that is looked at, so no onset is given. A clear window, in which it stays under 1 just above the plasmon, is looked for only where the plasmon lies under 5 eV.", "At 633 nm, by axis, ε is −5.7 + 10i across c and 3.2 + 12i along c. Depending on the polarisation, it reflects 57% across c and 40% along c, a contrast of 17 points.", "Between 0.5 and 5 eV, a small sphere of it in water absorbs with its most prominent peak at 2.10 eV, where its cross-section for each volume is 22 μm² per μm³ and ε is −2.3 + 8.4i for the polarisation that absorbs most. By 5 eV that cross-section has risen further, to 49. The sphere's plasmon needs ε₁ near −3.5 and a small ε₂.", "From 1.15 eV to 2.21 eV, ε₁ is negative for one polarisation and positive for another, and that is the widest of several such stretches. But to count as hyperbolic it has to be larger in size than ε₂ in both, and no such range is 0.05 eV wide. Within that stretch it comes nearest at 2.05 eV, where ε is −3.5 + 8.8i across c and 4.2 + 11i along c."]}, "run_times": {"this_property": ["r²SCAN single point with independent-particle optics (6 atoms, 600 k-points, 62 empty bands): 12 min on 4 vCPUs (AMD EPYC)."]}}